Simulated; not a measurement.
{"formula": "SrMgAg2Al", "space_group": "I-4m2", "property": "orbital make-up of the electronic states", "method": {"name": "r²SCAN, with Löwdin's projections of the states", "program": "our DFT code", "known_error": "In our tests on 61 crystals, our DFT code and VASP agreed within 0.05 eV on a centre and 1 point on a share nine times in ten, but another choice of orbitals often changes a share by 10 to 60% of itself, and typically moves a centre by 0.1 eV, or by 0.3 for an early metal's d and 0.7 for a metal's p."}, "notes": ["Our DFT code projects the states on free atoms' orbitals, made orthogonal by Löwdin's method, and our own script averages over energy, so counts and shares are approximate.", "A shell's centre is the mean energy of the middle 80% of its filled states, over all its element's atoms, and its marks are the means around their 10% and 90% points. Its count includes its share of the bonds, so a formally empty shell has one too.", "Energies are from the Fermi level, and states are counted down to −12 eV, or −17 for Al 3p. A shell may have gaps between its marks, so its centre is a mean and needn't be a level. Weight in a distant band can pull a mark far out, and the centre too.", "Densities of states are of both spins, and are converged to about 5%, except beside narrow peaks and in dips. Those at the Fermi level are averaged over about 0.1 eV, so beside a steep edge they take in its tail.", "The rest of the states lies in shells that aren't named, such as most elements' outer s, or in no orbital, as between the atoms. Most metals' empty p shells aren't projected on, so their neighbours' counts and shares take in part of that weight.", "The empty d shell of Sr is projected on for the shares, and not for the counts.", "The d shell of Sr is wide enough to take in part of the neighbours' states, so its weight at the Fermi level can be too high."], "values": {"filled_shells": {"Ag 4d": {"electrons_per_atom": 9.8, "centre_eV": -5.35, "lower_mark_eV": -5.9, "upper_mark_eV": -4.7}, "Al 3p": {"electrons_per_atom": 3.0, "centre_eV": -2.31, "lower_mark_eV": -5.5, "upper_mark_eV": -0.3}}, "states_at_the_fermi_level_per_eV_per_atom": 0.55, "mean_states_per_eV_per_atom_in_ranges_from_the_fermi_level": {"−1.5 to 0 eV": 0.41, "−0.3 to 0 eV": 0.45, "0 to 0.3 eV": 0.62, "0 to 1.5 eV": 0.45}, "shares_at_the_fermi_level_percent": {"Al 3p": 34, "Sr 4d": 28, "Ag 4d": 4, "the rest": 34}, "states_at_the_fermi_level_per_eV_per_atom_of_its_element": {"Sr 4d": 0.77, "Ag 4d": 0.057, "Al 3p": 0.92}}, "structure": {"cell": {"a": 4.433, "c": 11.892}, "sites": [["Sr", "2a", 0, 0, 0], ["Mg", "2c", 0, 0.5, 0.25], ["Ag", "4e", 0, 0, 0.3822], ["Al", "2d", 0, 0.5, 0.75]], "relaxed_in": "r²SCAN", "starting_structure": "a calculated one from the Alexandria database"}, "ground_state": {"method": "r²SCAN", "program": "our DFT code", "energy_above_hull_meV_per_atom": 36, "magnetic_order": "none"}, "notes_on_the_results": {"notes": ["Within 1.5 eV of the Fermi level the density of states, per eV and atom and averaged over about 0.1 eV, is highest (0.62) at +0.15 eV. It stays above half of that from −1.38 to +1.33 eV. Within 1.5 eV of the Fermi level it is lowest (0.25) at the lower end of that range."]}, "run_times": {"this_property": ["Our DFT code, r²SCAN single point with density of states, 2 runs (5 atoms, 9×9×9 k-mesh, 16×16×16 k-mesh for the density of states): 16 to 19 s each on 16 vCPUs (AMD EPYC).", "Of these, the runs added for the analysis of the shells (methods run: r²SCAN) used 5.1 vCPU-minutes.", "Of these, the runs added for the analysis of the Fermi level (methods run: r²SCAN) used 4.3 vCPU-minutes.", "A calculation may also rest on runs that weren't added for it."]}}